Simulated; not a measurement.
{"formula": "ZrS2", "space_group": "P2_1/m", "property": "relaxed structure and formation energy", "method": {"name": "r²SCAN", "program": "dft", "known_error": "On compounds other than oxides and halides in our tests, it missed measured formation enthalpies by 0.06 eV per atom and volumes by 1.6% on average. Its competing phases and elements may have used any of our builds. Put on one zero, their energies agreed within 0.13 meV per atom in nine of ten, but about one magnetic run in fifty ended in another state."}, "notes": ["A learned potential took the relaxation's first steps, and DFT finished it. No distortion of lower symmetry was looked for, except any that an order of spins or orbitals brings, so the crystal may be unstable against one.", "The hull is built from a list of measured and predicted phases of these elements, in the same method. Most of those were relaxed by a learned potential and then loosely by DFT, which in a few left the potential's cell as it was.", "In our tests the cohesive energies of 22 transition metals missed by 0.4 eV per atom on average, and a compound carries its elements' errors in proportion.", "A label such as S1 counts that element's sites, in the structure's order.", "The formation energy is relative to ω-Zr (lower in r²SCAN than its usual form) and orthorhombic S₈.", "The gap in r²SCAN is typically 20 to 30% too narrow, by our tests."], "values": {"formation_energy_eV_per_atom": -1.766, "energy_above_hull_meV_per_atom": 27, "cohesive_energy_eV_per_atom": 5.63, "band_gap_eV": 1.34, "gap_is_direct": false, "least_direct_gap_eV": 1.58, "density_g_per_cm3": 4.19, "volume_Å3_per_atom": 20.55, "magnetic_order": "none", "dimensions_of_bonding": 3, "is_polar": false, "nearest_neighbours_Å": {"Zr–S": 2.54}, "neighbours": {"Zr": "7 S at 2.54 to 2.84 Å", "S1": "4 Zr (1 at 2.63, 2 at 2.67 and 1 at 2.84 Å)", "S2": "3 Zr (1 at 2.54 and 2 at 2.56 Å)"}, "shortest_distances_of_other_pairs_Å": {"Zr–Zr": 3.85}, "lowest_mixture_of_other_formulas": [{"formula": "Zr13S24", "space_group": "P-1", "share_of_atoms": 0.822, "formation_energy_eV_per_atom": -1.799, "structure_is_by_analogy": true}, {"formula": "ZrS3", "space_group": "P2_1/m", "share_of_atoms": 0.178, "formation_energy_eV_per_atom": -1.418, "structure_is_from": "the Materials Project"}], "energy_above_that_mixture_meV_per_atom": -35}, "measured": ["Measured on ZrS2 (P-3m1): band gap 1.82 eV.", "Measured on ZrS2 (1T, P-3m1): band gap 1.7 eV.", "Measured on ZrS2 (P-3m1): cohesive energy 5.98 eV per atom (heats of formation).", "Measured on ZrS2 (C6 (CdI2 type), P-3m1): density 3.87 g/cm³ (298 K).", "Measured on ZrS2 (P-3m1): formation enthalpy -135.3 kcal/mol (298 K).", "Measured on ZrS2 (P-3m1): formation enthalpy -135.3 kcal/mol, or -1.956 eV/atom (298 K).", "Measured on ZrS2 (hexagonal, P-3m1): formation enthalpy -577.4 kJ/mol (298 K)."], "structure": {"cell": {"a": 5.102, "b": 3.85, "c": 6.597, "beta": 107.95}, "sites": [["Zr", "2e", 0.1395, 0.25, 0.2739], ["S", "2e", 0.725, 0.25, 0.4319], ["S", "2e", 0.7326, 0.25, 0.9337]], "relaxed_in": "r²SCAN", "before_relaxation": {"source": "a calculated one from the Alexandria database", "space_group": "P2_1/m", "cell": {"a": 5.127, "b": 3.854, "c": 6.614, "beta": 107.91}, "sites": [["Zr", "2e", 0.1375, 0.25, 0.2734], ["S", "2e", 0.724, 0.25, 0.4318], ["S", "2e", 0.7303, 0.25, 0.9339]]}}, "notes_on_the_results": {"notes": ["Through its 7 S, Zr shares edges with 8 Zr, and corners with 2 Zr.", "The crystal lies 27 meV per atom above another structure of this formula, one from the Materials Project in space group P-3m1. That structure has a formation energy of −1.793 eV per atom and 24.0 Å³ per atom, and is listed with 3 atoms in its primitive cell. On its own mesh of k-points, that structure's gap is 1.4 eV in r²SCAN.", "No moments survive from a start with parallel spins.", "The band gap is indirect, from Γ to the zone-boundary point k = (0.5, 0, 0). The least direct gap lies at a point near k = (0.46, 0, −0.04). Here k is in the reciprocal axes of the conventional cell."]}, "run_times": {"relaxation_and_ground_state": ["The learned potential PET-MAD, first guess at the structure, which DFT may not use (6 atoms): 16 s on 4 vCPUs (AMD EPYC).", "r²SCAN single point, 2 runs (6 atoms): 6 s (72 k-points, spin-polarised) and 8 s (300 k-points) on 4 vCPUs (AMD EPYC).", "r²SCAN relaxation (6 atoms, 72 k-points, 6 steps): 8 s on 4 vCPUs (AMD EPYC).", "r²SCAN single point with band energies, 3 runs (6 atoms, 72 k-points): from 5 s (bands at 10 k-points) to 10 s (bands at 160 k-points) on 4 vCPUs (AMD EPYC), summing to 22 s.", "Together these used 4.0 vCPU-minutes."]}}